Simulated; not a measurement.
{"formula": "VSbO5", "space_group": "C2/c", "property": "elastic stiffness", "method": {"name": "r²SCAN, from the stresses under small strains with the atoms relaxed, at 0 K", "program": "dft", "known_error": "In our tests of r²SCAN on semiconductors and insulators without moments, the bulk modulus was typically 6% from the measured one (167 crystals), and the shear modulus 4%, mostly too high (57)."}, "notes": ["The values leave out spin–orbit coupling.", "The remaining notes are on the crystal's structure and ground state.", "In our tests on thirteen oxides of pentavalent V, the gap in r²SCAN was from 13% narrower than the measured one to 30% wider, and more often wider."], "caution": "Some of these results are doubtful; see the notes after them.", "structure": {"cell": {"a": 7.085, "b": 8.637, "c": 7.204, "beta": 113.9}, "sites": [["V", "4e", 0, 0.3366, 0.25], ["Sb", "4a", 0, 0, 0], ["O", "4e", 0, 0.9219, 0.25], ["O", "8f", 0.0769, 0.2147, 0.1091], ["O", "8f", 0.202, 0.4481, 0.406]], "relaxed_in": "r²SCAN", "starting_structure": "a calculated one, made by putting other elements into a structure from the Materials Project or the Crystallography Open Database and relaxing it with the learned potential PET-OMat"}, "values": {"bulk_modulus_GPa": null, "shear_modulus_GPa": null, "young_modulus_GPa": null, "poisson_ratio": null, "elastically_stable": null, "elastic_constants_GPa": null, "density_g_per_cm3": 4.17}, "ground_state": {"method": "r²SCAN", "program": "dft", "energy_above_hull_meV_per_atom": 0, "magnetic_order": "none"}, "notes_on_the_results": {"notes": ["A strain of about 1% moves atoms by up to 0.24 Å, too far for the stresses to be taken as linear in it, so there are no reliable elastic constants. The crystal is very soft along that motion, or unstable. Atoms of the site O3, counting that element's sites in the structure's order, move furthest, one of them roughly along [01−1], under the strain ε₂ = −1%, ε₄ = +1.5% (x along a and y in the plane of a and b).", "A linear fit to the stresses all the same gives, in GPa, C₁₁ = 77.3, C₁₂ = 67.1, C₁₃ = 36.2, C₂₂ = 97.8, C₂₃ = 38.1, C₃₃ = 201, C₄₄ = −8.1, C₅₅ = 82.5, C₆₆ = 36.5, C₁₅ = 31.7, C₂₅ = 23.2, C₃₅ = −25.0, C₄₆ = −4.3 (atoms relaxed under strains of about 1%, x along a and y in the plane of a and b). By those the crystal would be mechanically unstable. These numbers may be far off, and don't count as results."]}, "run_times": {"this_property": ["r²SCAN relaxation in a fixed cell for the elastic constants, 8 runs (14 atoms, 96 k-points): from 12 s (5 steps) to 51 s (7 steps) on 16 vCPUs, summing to 3.0 min."]}}